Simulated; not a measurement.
{"subject": "Diffusion of one Ag adatom on fcc Co(100)", "series": ["Adatoms on fcc Co(100), in which the adatom changes", "Ag adatoms on metals' fcc (100) faces, in which the substrate's metal changes"], "substrate": "The cell has Co₈₀ and one adatom, in 10.06 × 10.06 Å at 90°, and is 22.8 Å high. It was cut from the fcc crystal (a = 3.557 Å in RPBE), with close-packed rows along x, and its lowest 32 atoms are held. In RPBE the slab's moments of over 0.3 μB are all parallel. The clean slab was relaxed in each semilocal method, also from one random shake, which found nothing lower by over 0.02 eV. No other reconstruction was tried, whatever the real face does.", "method": {"RPBE": "Plane-wave PAW in the DFT code, with a cutoff of 420 eV (the middle of a smooth one), 3 × 3 k-points centred on Γ, Gaussian smearing of 0.15 eV extrapolated to zero, and a dipole correction. Spin is collinear, with a free moment. Each site and saddle is converged to 0.03 eV/Å on DFT's own forces, and each saddle's DFT curvature along its path is negative or nearly zero, unless a doubt says otherwise. Forces had an SCF tolerance of 1e-6 eV an atom, which is looser than the default. Each energy had the default, and the program's search for lower electronic states. In a magnetic slab that search keeps the order of the slab's moments.", "r²SCAN+rVV10": "Converged in the same way at its own lattice constant (-1.5%), with a cutoff of 510 eV. Its points began at RPBE's, and it had no search of its own for other sites or paths.", "search": "The learned potential PET-OMat-S v1.0.0, corrected to this case's 9 RPBE points, proposed the structures. From 5 unlike places it found 1 site and traced 1 path between sites, and 2 exchanges with one surface atom, of which DFT followed the lowest if it came within about 0.6 eV of the hops. Every energy here is DFT's, but which sites a saddle joins, and the stability of each point in other directions, rest on that corrected potential. An exchange that DFT didn't follow can still end far below the adatom's lowest site.", "left_out": "The energies have no zero-point or thermal part, and no spin–orbit coupling. The cell is neutral, and the surface has no defects but those named."}, "known_errors": ["Against 87 measured barriers on flat faces, mostly of metals, r²SCAN+rVV10's median error is 26% (0.08 eV), more often too high than too low, which misses our mark of 20%. Between cases that share an adatom or a substrate and differ by over 0.1 eV, it has the right order in 169 of 186 pairs, with a mean error of 47% of the mean difference. The measurements have errors too, and those of different laboratories sometimes differ severalfold. On the 67 that all three have, the median errors are 25% in r²SCAN+rVV10, 26% in PBEsol and 19% in RPBE.", "Against 26 measured adsorption energies of metal atoms, nearly all on metals, r²SCAN+rVV10's median error is 26% (0.53 eV; always guessing the measured median gives 15%), and it binds too strongly in 21. That misses our mark of 10%.", "A harder search from other starts, begun on another potential, was made for 24 random cases of this sort. It changed none of 31 barriers by over 0.03 eV, and 2 more had a value in only one of the searches. Rearranged structures are only met by chance, and it met one over 0.1 eV below the usual search's lowest in 1 of those cases. In one its lowest site was 1.6 eV (20%) higher.", "In 15 random cases on flat metals, two more layers with a finer k-mesh and more vacuum changed barriers by a mean of 0.01 eV (2% of their mean size) and at most 0.03 eV, and adsorption energies by a mean of 0.04 eV (1% or less of their mean size) and at most 0.14 eV. In 1 case the larger cell gave no barrier. In one more the two cells' lowest sites were unlike structures, 2.8 eV apart.", "In 11 random cases on flat metals, a wider cell changed barriers by a mean of 0.01 eV (3% of their mean size) and at most 0.07 eV, and adsorption energies by a mean of 0.04 eV (1% of their mean size) and at most 0.11 eV. In one more the two cells' lowest sites were unlike structures, 1.1 eV apart."], "meanings": "An adsorption energy is from the clean slab and the free atom, and is negative where the atom binds. A barrier for hopping is the highest saddle on the lowest route that was found from the adatom's lowest site to a copy of it, less that site's energy. A structure counts as rearranged, and not as a site, if an atom of the slab has left its place, or if the adatom lies over 2 Å below where it would touch the slab from above (by covalent radii).", "energies_eV": {"barrier for hopping, in the easiest direction": {"RPBE": 0.255, "r²SCAN+rVV10": 0.299}, "adsorption energy": {"RPBE": -2.038, "r²SCAN+rVV10": -2.735}}, "rates_per_second": {"about": "At 25, 100, 250 and 400 °C, for crossing one copy of that saddle from the site that its barrier counts from, by transition-state theory with no tunnelling or recrossing. Every method takes RPBE's prefactors, which treat the adatom alone, on a held slab, as a quantum harmonic oscillator. The prefactors haven't been checked against measurements, and an error of 0.1 eV in a barrier changes a rate 49-fold at 25 °C and 5.6-fold at 400 °C.", "hopping, in the easiest direction": {"prefactor": "1.7e12, 1.7e12, 1.7e12, 1.7e12 (from vibrations of 1.7, 1.7 and 3.4 THz at the site, and 1.7 and 3.6 THz across the saddle)", "RPBE": "8.1e7, 6.0e8, 5.8e9, 2.0e10", "r²SCAN+rVV10": "1.5e7, 1.5e8, 2.2e9, 9.6e9"}}, "routes_in_RPBE": {"barrier for hopping, in the easiest direction": "Routes of this height span the whole plane. On the corrected potential one of them has 1 move, of 2.5 Å, and advances by (0.0, -2.5) Å."}, "sites_and_saddles_in_RPBE": {"lowest site": {"place": "a fourfold hollow", "nearest_neighbours_A": "2 Co at 2.71, 2 Co at 2.72", "height_over_the_clean_slab's_outermost_atom_A": 2.05, "most_displaced_atom_of_the_slab": "Co, by 0.01 Å", "adatom's_Bader_charge_e": -0.1, "adatom's_Hirshfeld_moment_muB_along_the_top_layer's": -0.01, "change_in_the_work_function_eV": -0.26, "atoms_around_the_adatom_A": "Ag 0.00 0.00 0.00; Co 1.26 1.26 -2.05; Co 1.26 -1.26 -2.05; Co -1.27 1.26 -2.04; Co -1.27 -1.26 -2.04; Co -0.01 0.00 -3.77"}, "saddle of the hop": {"energy_over_the_lowest_site_eV": 0.255, "place": "a bridge", "nearest_neighbours_A": "2 Co at 2.59", "height_over_the_clean_slab's_outermost_atom_A": 2.21, "most_displaced_atom_of_the_slab": "Co, by 0.04 Å", "adatom's_Bader_charge_e": -0.06, "adatom's_Hirshfeld_moment_muB_along_the_top_layer's": -0.03, "change_in_the_work_function_eV": -0.3, "adatom's_rough_share_of_the_motion_along_the_path": 0.98, "atoms_around_the_adatom_A": "Ag 0.00 0.00 0.00; Co -1.27 0.00 -2.25; Co 1.28 0.00 -2.25; Co -1.25 2.49 -2.19; Co 1.26 2.49 -2.19; Co -1.25 -2.50 -2.19; Co 1.26 -2.50 -2.19; Co 0.00 1.26 -3.94; Co 0.00 -1.27 -3.94"}}, "clean_surface": {"work_function_eV": {"RPBE": 4.36, "r²SCAN+rVV10": 4.43}, "top_layer's_d_band_centre_from_the_Fermi_level_eV": {"RPBE": {"Co": -1.45}}, "largest_Hirshfeld_moment_of_an_atom_muB": {"RPBE": 1.9, "r²SCAN+rVV10": 1.97}}, "free_atom": {"moment_muB": {"RPBE": 1.0, "r²SCAN+rVV10": 1.0}}, "run_times": ["r²SCAN+rVV10 relaxation of a bulk metal in the DFT code (1 atoms): 13 s on 8 vCPUs (AMD EPYC).", "r²SCAN+rVV10 relaxation of a clean slab (80 atoms): 447 s on 16 vCPUs (AMD EPYC).", "RPBE relaxation of a bulk metal in the DFT code (1 atoms): 6 s on 8 vCPUs (AMD EPYC).", "RPBE relaxation of a clean slab, 2 runs (80 atoms): 51 to 376 s each on 16 vCPUs (AMD EPYC, Intel Xeon).", "search for sites and paths on the learned potential PET-OMat-S v1.0.0 (81 atoms): 73 s on 8 vCPUs (Intel Xeon).", "RPBE single points that steer the search in the DFT code, 3 runs (81 atoms): 12 to 20 s each on one H100.", "search for sites and paths on the learned potential PET-OMat-S v1.0.0, corrected to the DFT points so far, 2 runs (81 atoms): 108 to 150 s each on 8 vCPUs (AMD EPYC, Intel Xeon).", "RPBE points that settle a minimum, and its search for lower states, in the DFT code (81 atoms): 32 s on one H100.", "RPBE points that settle a saddle, and its search for lower states, in the DFT code (81 atoms): 39 s on one H100.", "RPBE single point of a clean slab, with the search for lower states, in the DFT code (80 atoms): 361 s on 16 vCPUs (AMD EPYC).", "RPBE states of a free atom in the DFT code (1 atoms): 10 s on 8 vCPUs (AMD EPYC).", "RPBE single points for the adatom's vibrations in the DFT code, 2 runs (81 atoms): 26 to 33 s each on one H100.", "r²SCAN+rVV10 single point of a clean slab, with the search for lower states, in the DFT code (80 atoms): 563 s on 16 vCPUs (Intel Xeon).", "r²SCAN+rVV10 states of a free atom in the DFT code (1 atoms): 31 s on 8 vCPUs (AMD EPYC).", "r²SCAN+rVV10 points that settle a minimum, and its search for lower states, in the DFT code (81 atoms): 64 s on one H100.", "r²SCAN+rVV10 points that settle a saddle, and its search for lower states, in the DFT code (81 atoms): 43 s on one H100."]}